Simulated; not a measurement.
{"formula": "CoP3", "space_group": "Im-3", "property": "the band gap in the modified Becke–Johnson potential, a semilocal stand-in for a hybrid", "method": {"name": "the mBJ potential, starting from the crystal as relaxed in r²SCAN", "program": "VASP 6.6.1", "run_in": "mBJ", "in_general": "Tran and Blaha's potential (2009) is made for gaps. It is self-consistent on the ground state's structure and magnetic order, without spin–orbit coupling. In our tests against measured gaps, it erred by 0.2 eV without bias for 29 common s–p semiconductors, where r²SCAN was 0.55 too low. mBJ averaged 0.7 too low for wide-gap insulators, 0.4 for empty d shells and 1.3 for copper(I). Open d shells can be far off. VASP gives the potential and its levels, and our own scripts find the band edges.", "caveats": ["The authors of mBJ fitted its two parameters to the measured band gaps of 23 solids, and this crystal may have been among them."]}, "values": {"band_gap_in_mBJ_in_eV": 0, "excess_of_the_least_direct_gap_over_the_band_gap_in_mBJ_in_eV": null}, "structure": {"cell": {"a": 7.69}, "sites": [["Co", "8c", 0.25, 0.25, 0.25], ["P", "24g", 0, 0.1455, 0.3479]], "relaxed_in": "r²SCAN", "starting_structure": "a measured one from the Crystallography Open Database"}, "notes_on_the_results": {"notes": ["Band gap in mBJ, by VASP, on the structure that r²SCAN gave: none, or under 0.05 eV, as the valence and conduction bands touch or nearly do. The valence bands' top is at Γ, and the conduction bands' bottom at H. It was run without spin, as the ground state has no moments, so a gap that needs moments, as a Mott insulator's does, would be missed.", "The potential's strength c, which follows from the cell's mean of |∇ρ|/ρ, is 1.18. Becke and Johnson's own potential has c = 1.", "Band gap in r²SCAN itself, by our DFT code in the ground state: none, as the valence and conduction bands overlap, by at least 0.07 eV. The valence bands' top is at Γ, and the conduction bands' bottom at a point near k = (0.27, 0, 0). Here k is in the reciprocal axes of the conventional cell."]}, "run_times": {"this_calculation": ["VASP, mBJ ground state and band-edge search (16 atoms, 5×5×5 k-mesh): 10 min on 16 vCPUs (AMD EPYC)."]}}